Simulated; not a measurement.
{"material": "amorphous SiO₂/largely crystalline HfO₂ with an oxide layer of Ba, at 3.6×10¹⁴ cations/cm²", "family": "thinner and thicker dipole layers between amorphous silica and largely crystalline hafnia", "design": {"dopant": "Ba", "codopant": null, "share": 50, "cations": 4}, "added_cations_1e14_per_cm2": {"Ba": 3.63}, "method": "Learned potentials made this structure. NEP89 quenched the two films, and PET-MAD relaxed them, and then, with every mass set to 25 u, melted the middle of the stack at 5000 K, held it at 3200 K for 4.5 ps, cooled it to 1400 K in 9 ps and then to 100 K, and relaxed it. r²SCAN at 500 eV (PAW, Γ point, dipole correction) then relaxed it for up to 12 steps, towards 0.12 eV/Å. Atoms tagged 0 stayed where the potentials put them, and those tagged 2 moved as one body. The undoped stacks' and crystalline oxides' values were calculated beforehand in the DFT code, with the same PAW files. A threshold shift is the vacuum step of a blank, which is the same stack with a layer of HfO₂, less this stack's. The blank's layer has as many cations as this one. What HSE06 adds to the blank is taken from a blank with eight. No cell was tested for whether bonds still join the silica to the hafnia.", "check_against_measurements": "At this dose the method failed its check. With La, Al and Y, mean shifts from the blank were 0.165 V off, where predicting no shift gives 0.166, though the three came out in the measured order. From the stack with no layer, which wasn't the check's zero, they were 0.05 V off. The measured values were interpolated or scaled from other doses, and the other elements and quantities are unchecked at this one. No measured shift was compared for Ba.", "limits": "There is no silicon channel, gate metal or fixed charge, and the layer was put at the interface by hand. The potentials have no explicit long-range electrostatics. PET-MAD's energies favour large dipoles more than r²SCAN's do, so it probably exaggerates differences between layers. The slab's free faces can set its gap. The melt's height is fixed by an assumed volume for each oxide, which the added thickness mostly repeats.", "note": "This is one small glass. Its step scatters from glass to glass by 0.6 to 1.2 V, depending on the layer, so only the mean of many is a prediction. A state's shares are as the DFT code divides it among the atoms, and another division would give other shares.", "zero_of_the_shifts": "The blank only adds HfO₂ to HfO₂, which should shift nothing, yet its vacuum step lies 0.21 ± 0.05 V from that of the stack with no layer, for an unknown cause. So the zero of these shifts is unsure by about that much, and those from the blank were mostly more negative than the measured ones.", "threshold_shift_of_all_cells_V": {"mean": -0.871, "standard_error": 0.087, "cells": 127, "mean_from_the_stack_with_no_layer": -0.658}, "r2SCAN": {"vacuum_step_hafnia_less_silica_eV": -1.363, "slab_gap_eV": 3.897, "highest_filled_state_shares": {"O": 0.94, "Si": 0.01, "Hf": 0.04, "Ba": 0.01}, "lowest_empty_state_shares": {"O": 0.47, "Si": 0.0, "Hf": 0.53, "Ba": 0.0}, "threshold_shift_V": 0.704, "largest_force_left_eV_per_angstrom": 0.257, "dopants": {"Ba": {"effective_coordination_number": 5.68, "oxygen_bond_angstrom": 2.706, "share_of_its_oxygens_on_Si": 0.47, "share_of_its_oxygens_on_Hf": 0.74}}, "Si_O_Si_bridges": 44, "oxygens_on_one_Si": 8, "O_O_bonds": 0}, "structure_from_the_learned_potentials": {"cell_angstrom": [10.5, 10.5, 28.0], "elements": "O O Si O O Si O O O O Si Si O Si O O Si Si Si O Si O O O Si Si O O O O Si Si O O O O Si O O O O O Si O Si Si O Si O O O O Si O O O O O O O O Si O Si Si Si O O Si O O O O O Hf O O O O O O Hf Hf Hf Hf O Hf Hf O O O O O O O Hf O Hf O O O O O O Hf O Hf Hf O O Hf O Hf O O O O O Hf Hf Hf O O Hf O O O Hf O O O Hf Hf O O Hf O O O O Hf Hf O O Ba Ba Ba O O Ba O O", "tags": "10011100110111100111001010010100011010000001010000110001011001111111010121122121211112211111222221211221122211222122111111112222111221221211222211111111", "positions_angstrom": [[9.344, 3.97, 11.868], [4.109, 6.675, 7.384], [1.584, 4.051, 7.908], [9.046, 9.291, 12.085], [7.347, 5.672, 11.01], [1.833, 2.994, 10.632], [2.352, 7.379, 5.631], [8.678, 5.124, 7.524], [3.029, 2.095, 10.002], [8.663, 3.321, 9.557], [1.629, 8.667, 6.352], [8.727, 5.512, 11.838], [0.178, 7.902, 13.35], [1.871, 8.672, 9.602], [6.689, 10.399, 12.119], [1.655, 8.47, 7.978], [7.398, 9.168, 8.44], [3.396, 6.729, 11.56], [8.087, 10.343, 11.32], [4.897, 1.831, 12.556], [3.836, 0.393, 6.209], [2.869, 3.189, 7.44], [3.985, 7.5, 12.885], [0.127, 3.354, 7.743], [4.44, 8.797, 13.723], [7.943, 5.652, 6.16], [7.91, 9.407, 5.34], [0.589, 8.71, 10.618], [6.96, 10.434, 7.52], [2.891, 7.63, 10.292], [5.672, 6.67, 7.804], [6.789, 10.482, 5.9], [5.194, 10.15, 5.659], [2.469, 10.156, 9.726], [3.394, 9.213, 14.915], [5.534, 3.272, 6.566], [10.161, 8.094, 11.809], [0.074, 8.82, 5.864], [6.182, 8.06, 8.5], [6.534, 6.389, 6.473], [7.602, 4.289, 5.288], [2.514, 9.981, 5.957], [3.943, 3.288, 6.21], [4.952, 0.397, 10.24], [9.007, 8.393, 6.066], [5.196, 0.438, 11.835], [3.984, 0.674, 7.815], [2.973, 6.073, 6.378], [8.116, 2.613, 7.191], [3.692, 1.853, 5.455], [0.391, 2.198, 10.514], [1.736, 4.232, 9.551], [9.042, 3.619, 8.039], [3.614, 4.779, 5.556], [7.008, 1.477, 5.255], [5.723, 3.678, 10.972], [8.846, 6.849, 5.514], [2.252, 5.811, 12.167], [8.574, 5.922, 13.373], [8.65, 8.45, 7.665], [5.913, 5.393, 8.772], [3.607, 0.732, 9.383], [8.655, 1.366, 11.402], [9.396, 2.7, 10.849], [5.497, 3.346, 12.59], [5.935, 5.175, 10.393], [9.677, 6.672, 11.188], [4.738, 6.069, 10.963], [7.038, 2.917, 6.025], [7.858, 9.76, 9.844], [1.665, 5.462, 7.129], [6.798, 3.492, 13.496], [0.44, 6.006, 22.738], [7.498, 7.961, 17.76], [3.218, 6.198, 17.189], [8.08, 7.748, 20.73], [5.36, 0.752, 20.925], [10.331, 7.468, 16.613], [8.125, 2.496, 22.684], [9.686, 0.912, 16.204], [0.435, 2.506, 22.744], [3.134, 2.351, 16.84], [0.501, 7.702, 18.424], [8.272, 5.941, 17.553], [3.565, 9.552, 16.874], [0.433, 9.509, 22.745], [6.832, 4.247, 22.311], [5.861, 7.633, 18.737], [9.717, 4.532, 17.052], [9.71, 6.122, 19.098], [4.844, 9.503, 18.999], [4.778, 7.61, 16.996], [8.08, 4.245, 20.726], [8.124, 9.493, 22.69], [5.359, 4.252, 20.921], [1.582, 7.758, 22.316], [0.11, 0.754, 20.928], [9.542, 0.787, 18.102], [2.83, 7.763, 20.729], [7.581, 0.547, 17.914], [0.453, 4.85, 14.429], [8.08, 0.744, 20.732], [5.359, 7.755, 20.923], [5.001, 2.505, 19.095], [2.391, 4.545, 13.759], [0.108, 7.757, 20.929], [4.244, 2.503, 21.211], [6.831, 7.748, 22.314], [4.124, 4.271, 17.169], [2.332, 8.215, 17.708], [1.58, 0.757, 22.319], [8.129, 5.992, 22.685], [9.496, 2.502, 21.213], [4.371, 4.309, 13.241], [5.683, 2.5, 22.738], [2.876, 9.508, 22.689], [2.615, 2.807, 15.03], [1.697, 2.929, 17.98], [5.606, 4.383, 18.552], [5.846, 0.743, 18.732], [10.043, 6.526, 14.724], [9.671, 2.53, 19.084], [10.066, 9.485, 18.911], [0.356, 4.206, 18.595], [2.831, 4.255, 20.725], [2.881, 6.007, 22.68], [2.878, 2.51, 22.687], [9.498, 6.001, 21.212], [6.852, 5.903, 19.084], [8.205, 6.515, 15.646], [1.597, 5.831, 18.302], [9.494, 9.504, 21.216], [6.829, 0.747, 22.316], [4.396, 6.045, 19.042], [5.687, 6.001, 22.735], [4.248, 6.004, 21.207], [2.26, 0.493, 16.652], [0.11, 4.252, 20.927], [6.943, 4.393, 17.08], [4.784, 0.808, 17.034], [1.585, 4.255, 22.314], [4.243, 9.504, 21.214], [5.682, 9.5, 22.742], [2.83, 0.761, 20.732], [1.898, 0.705, 13.81], [8.812, 3.212, 14.975], [5.916, 5.905, 14.571], [1.999, 3.112, 12.23], [2.934, 5.867, 15.285], [7.927, 9.271, 15.635], [5.894, 8.616, 14.308], [4.137, 9.987, 12.619]]}, "structure_after_r2SCAN": {"cell_angstrom": [10.5, 10.5, 28.0], "elements": "O O Si O O Si O O O O Si Si O Si O O Si Si Si O Si O O O Si Si O O O O Si Si O O O O Si O O O O O Si O Si Si O Si O O O O Si O O O O O O O O Si O Si Si Si O O Si O O O O O Hf O O O O O O Hf Hf Hf Hf O Hf Hf O O O O O O O Hf O Hf O O O O O O Hf O Hf Hf O O Hf O Hf O O O O O Hf Hf Hf O O Hf O O O Hf O O O Hf Hf O O Hf O O O O Hf Hf O O Ba Ba Ba O O Ba O O", "tags": "10011100110111100111001010010100011010000001010000110001011001111111010121122121211112211111222221211221122211222122111111112222111221221211222211111111", "positions_angstrom": [[9.482, 3.905, 11.785], [4.109, 6.675, 7.384], [1.584, 4.051, 7.908], [9.084, 9.209, 12.069], [7.479, 5.572, 10.956], [1.882, 2.977, 10.572], [2.352, 7.379, 5.631], [8.678, 5.124, 7.524], [3.106, 2.124, 9.962], [8.672, 3.232, 9.54], [1.629, 8.667, 6.352], [8.859, 5.436, 11.796], [0.333, 7.84, 13.257], [1.947, 8.696, 9.574], [6.768, 10.453, 12.105], [1.655, 8.47, 7.978], [7.398, 9.168, 8.44], [3.508, 6.819, 11.486], [8.16, 10.303, 11.303], [5.015, 1.889, 12.548], [3.836, 0.393, 6.209], [2.869, 3.189, 7.44], [3.809, 7.616, 12.892], [0.127, 3.354, 7.743], [4.333, 8.982, 13.574], [7.943, 5.652, 6.16], [7.91, 9.407, 5.34], [0.66, 8.693, 10.578], [6.96, 10.434, 7.52], [3.021, 7.659, 10.182], [5.672, 6.67, 7.804], [6.789, 10.482, 5.9], [5.194, 10.15, 5.659], [2.561, 10.167, 9.743], [3.305, 9.543, 14.722], [5.534, 3.272, 6.566], [10.255, 8.04, 11.758], [0.074, 8.82, 5.864], [6.182, 8.06, 8.5], [6.534, 6.389, 6.473], [7.602, 4.289, 5.288], [2.514, 9.981, 5.957], [3.943, 3.288, 6.21], [5.095, 0.517, 10.163], [9.007, 8.393, 6.066], [5.277, 0.522, 11.769], [3.984, 0.674, 7.815], [2.973, 6.073, 6.378], [8.116, 2.613, 7.191], [3.692, 1.853, 5.455], [0.472, 2.138, 10.405], [1.748, 4.241, 9.535], [9.042, 3.619, 8.039], [3.614, 4.779, 5.556], [7.008, 1.477, 5.255], [5.583, 3.782, 10.912], [8.846, 6.849, 5.514], [2.403, 5.767, 11.913], [8.731, 5.816, 13.335], [8.65, 8.45, 7.665], [5.913, 5.393, 8.772], [3.683, 0.752, 9.382], [8.808, 1.291, 11.405], [9.491, 2.632, 10.786], [5.493, 3.439, 12.532], [5.998, 5.248, 10.392], [9.766, 6.625, 11.128], [5.008, 6.328, 11.075], [7.038, 2.917, 6.025], [7.897, 9.737, 9.837], [1.665, 5.462, 7.129], [6.878, 3.641, 13.28], [0.505, 6.385, 22.294], [7.49, 8.47, 17.334], [3.198, 6.533, 16.848], [8.146, 8.126, 20.285], [5.425, 1.13, 20.48], [10.387, 7.759, 16.456], [8.19, 2.874, 22.239], [10.026, 1.096, 15.768], [0.5, 2.885, 22.299], [3.352, 2.7, 16.634], [0.644, 8.072, 18.199], [8.388, 6.53, 17.139], [3.685, 9.9, 16.642], [0.498, 9.887, 22.3], [6.898, 4.625, 21.866], [5.884, 8.008, 18.307], [9.917, 5.128, 16.486], [9.763, 6.463, 18.709], [4.947, 9.903, 18.569], [4.774, 7.907, 16.613], [8.146, 4.623, 20.281], [8.19, 9.871, 22.245], [5.425, 4.63, 20.476], [1.648, 8.136, 21.871], [0.175, 1.133, 20.483], [9.742, 1.111, 17.667], [2.895, 8.142, 20.284], [7.777, 1.067, 17.404], [0.431, 4.667, 14.039], [8.145, 1.122, 20.287], [5.425, 8.134, 20.478], [5.108, 2.877, 18.577], [2.384, 4.61, 13.568], [0.173, 8.135, 20.484], [4.31, 2.881, 20.766], [6.896, 8.126, 21.87], [4.297, 4.713, 16.685], [2.407, 8.565, 17.4], [1.646, 1.135, 21.874], [8.195, 6.37, 22.24], [9.561, 2.88, 20.768], [4.43, 4.412, 13.258], [5.749, 2.879, 22.294], [2.941, 9.887, 22.244], [2.747, 2.955, 14.851], [1.874, 3.462, 17.619], [5.759, 4.795, 18.092], [6.041, 1.123, 18.276], [10.32, 6.465, 14.683], [9.79, 2.912, 18.583], [10.113, 9.854, 18.571], [0.417, 4.62, 18.141], [2.896, 4.633, 20.28], [2.946, 6.385, 22.235], [2.943, 2.888, 22.242], [9.563, 6.379, 20.768], [6.951, 6.344, 18.65], [8.36, 7.09, 15.247], [1.705, 6.222, 18.136], [9.559, 9.882, 20.771], [6.894, 1.125, 21.871], [4.483, 6.377, 18.647], [5.752, 6.379, 22.29], [4.313, 6.382, 20.762], [2.392, 0.866, 16.69], [0.175, 4.63, 20.482], [7.132, 4.868, 16.65], [4.986, 1.124, 16.603], [1.65, 4.633, 21.869], [4.308, 9.883, 20.769], [5.748, 9.878, 22.297], [2.896, 1.139, 20.287], [1.589, 0.901, 13.929], [8.763, 3.351, 14.806], [6.143, 6.157, 14.205], [2.036, 3.099, 12.162], [2.337, 6.162, 15.111], [8.039, 9.59, 15.055], [5.796, 8.819, 14.15], [4.129, 10.069, 12.377]]}, "run_times": ["melt and quench of 2 cells with the learned potential PET-MAD, 64 runs (152 atoms): 2,449 to 5,325 s each on 4 vCPUs (AMD EPYC, Intel Xeon).", "r²SCAN relaxation, 127 runs (152 atoms): 85 to 1,193 s each on 16 vCPUs (AMD EPYC, Intel Xeon).", "HSE06 single point, 4 runs (152 atoms): 328 to 542 s each on 16 vCPUs (AMD EPYC)."]}